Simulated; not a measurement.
{"formula": "La3Ga5SnO14", "space_group": "P321", "property": "Seebeck coefficient against doping and temperature", "of": {"carriers": "electrons"}, "method": {"name": "Boltzmann equation at a constant relaxation time, on HSE06's bands with spin–orbit coupling, as our own script fitted them to its levels and r²SCAN's", "program": "The DFT code and BoltzTraP2 26.3.1"}, "notes": ["BoltzTraP2 interpolated the bands from 84 k-points that symmetry leaves distinct, and misses further points near the edges by about 2 meV.", "Each mass is that of one parabolic band with as many electrons and the same conductivity or Seebeck coefficient.", "The values without an axis are for grains of all orientations side by side.", "While one sign of carrier conducts, the coefficient depends on how the relaxation time changes with energy, and not on its length. The second set of values has scattering in proportion to the density of states, which in doped crystals missed measurements by more, nearly always falling short, and sometimes had the wrong sign.", "The highest power factor is sought among the dopings of 10¹⁷ to 10²¹ per cm³ that give the coefficient the carriers' own sign, and leave the Fermi level within 0.5 eV of the gap.", "Doping only moves the Fermi level in the static crystal's bands, which is crude at 10²¹ per cm³. Phonon drag and polarons are left out, and whether the crystal can be so doped or so heated isn't calculated.", "The remaining notes are on the crystal's structure and ground state.", "The gap in r²SCAN is typically 20 to 30% too narrow, by our tests."], "caution": "Some of these results are doubtful; see the notes after them.", "values": {"net_doping_per_cm3": [1e+18, 1e+19, 1e+20, 1e+21], "seebeck_coefficient_microvolt_per_K": {"300 K": [-378, -190, -58, null], "600 K": [-469, -275, -107, null], "900 K": [-522, -326, -146, null]}, "seebeck_coefficient_with_scattering_by_density_of_states_microvolt_per_K": {"300 K": [-326, -147, -35, null], "600 K": [-418, -226, -70, null], "900 K": [-470, -275, -100, null]}, "seebeck_coefficient_by_axis_microvolt_per_K": {"a": {"300 K": [-378, -190, -58, null], "600 K": [-469, -275, -107, null], "900 K": [-522, -326, -145, null]}, "c": {"300 K": [-377, -190, -58, null], "600 K": [-469, -275, -107, null], "900 K": [-523, -327, -147, null]}}, "conductivity_over_relaxation_time_1e18_per_ohm_m_s": {"300 K": [0.067, 0.67, 6.3, null], "600 K": [0.065, 0.64, 6.1, null], "900 K": [0.062, 0.62, 5.9, null]}, "conductivity_over_relaxation_time_by_axis_1e18_per_ohm_m_s": {"a": {"300 K": [0.066, 0.65, 6.1, null], "600 K": [0.063, 0.63, 6.0, null], "900 K": [0.061, 0.6, 5.8, null]}, "c": {"300 K": [0.071, 0.7, 6.6, null], "600 K": [0.068, 0.68, 6.4, null], "900 K": [0.065, 0.65, 6.2, null]}}, "fermi_level_above_the_conduction_band_bottom_eV": {"300 K": [-0.05, 0.02, 0.18, null], "600 K": [-0.15, -0.02, 0.17, null], "900 K": [-0.28, -0.09, 0.15, null]}, "conductivity_mass_in_electron_masses": {"300 K": [0.42, 0.42, 0.45, null], "600 K": [0.43, 0.44, 0.46, null], "900 K": [0.45, 0.45, 0.48, null]}, "seebeck_mass_in_electron_masses": {"300 K": [0.41, 0.41, 0.42, null], "600 K": [0.41, 0.42, 0.42, null], "900 K": [0.42, 0.42, 0.42, null]}, "highest_power_factor_over_relaxation_time_1e10_W_per_m_K2_s": {"300 K": 2.6, "600 K": 7.2, "900 K": 13}, "doping_at_that_power_factor_per_cm3": {"300 K": 2e+19, "600 K": 6e+19, "900 K": 1e+20}, "seebeck_coefficient_at_that_power_factor_microvolt_per_K": {"300 K": -129, "600 K": -136, "900 K": -146}, "gap_of_these_bands_eV": 5.16}, "structure": {"cell": {"a": 8.281, "c": 5.167}, "sites": [["La", "3e", 0.4279, 0, 0], ["Ga", "2d", "1/3", "2/3", 0.4697], ["Ga", "3f", 0.7558, 0, 0.5], ["Sn", "1a", 0, 0, 0], ["O", "2d", "1/3", "2/3", 0.8191], ["O", "6g", 0.0828, 0.2266, 0.7585], ["O", "6g", 0.147, 0.6886, 0.3049]], "relaxed_in": "r²SCAN", "starting_structure": "a measured one from the Crystallography Open Database"}, "ground_state": {"method": "r²SCAN", "program": "dft", "energy_above_hull_meV_per_atom": 0, "magnetic_order": "none"}, "notes_on_the_results": {"notes": ["The bands are r²SCAN's, corrected by a fit to HSE06's own levels at 36 k-points. Near the edges the fit misses a point that is left out of it by about 4 meV, on average.", "The bands have a gap of 5.16 eV, against a gap of 4.11 eV in r²SCAN with spin–orbit coupling. HSE06 places f bands only roughly, so these results would be unreliable if the narrow f bands of La lay near a band edge, which this calculation doesn't tell.", "Within 0.3 eV of their bottom, the conduction bands have minima at Γ (one valley).", "A null Seebeck coefficient at one doping is where the Fermi level would lie over 0.5 eV beyond the gap, which wasn't calculated."], "on_the_method": {"known_error": "In our only tests with gaps over 1 eV in r²SCAN, on three oxides and TiCoSb, whose gaps reach 2.2 eV, it fell short of all 14 measured coefficients, typically by a third."}}, "run_times": {"this_property": ["r²SCAN+SOC single point with band energies, 5 runs (23 atoms, 36 k-points): from 27 s (bands at 6 k-points) to 77 s (bands at 68 k-points) on 16 vCPUs (AMD EPYC), summing to 3.5 min.", "Gaussian-process model of a hybrid's correction to the bands, 3 runs: 2 s each on 4 vCPUs (AMD EPYC), summing to 6 s.", "HSE06+SOC single point with band energies, 4 runs (23 atoms, 16 k-points, light settings): from 3.1 min (bands at 6 k-points) to 7.5 min (bands at 9 k-points) on 32 vCPUs (AMD EPYC), summing to 20 min.", "BoltzTraP2, band interpolation and Boltzmann transport (23 atoms, 38 bands, 84 irreducible k-points): 10 s on 4 vCPUs (AMD EPYC).", "BoltzTraP2, band interpolation and search for valleys (23 atoms, 38 bands, 84 irreducible k-points): 4 s on 4 vCPUs (AMD EPYC).", "Together these used 12 vCPU-hours."]}}